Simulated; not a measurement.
{"material": "amorphous La₂O₃", "defect": "interstitial Li", "method": "These results are calculated by density functional theory, in the hybrid HSE06 unless a key names another functional. The film is modelled by 6 periodic cells, with no surface, which were chosen from 9 for a low energy and a wide gap. First the learned potential PET-MAD-S 1.6 quenched them from the melt at about 400 K/ps, with springs to keep hot anions from pairing. r²SCAN then aged each by keeping whichever of over 100 local disturbances lowered it, and r²SCAN+rVV10 relaxed it to zero stress. Plain r²SCAN then relaxed its atoms once more. Each site is a random hollow of a cell. The film only relaxes about the defect, and isn't melted or annealed with it, so an impurity that was there during growth may be bonded otherwise. The search can move the defect by a bond or more, and to another place at each charge. Our plane-wave PAW DFT code relaxed each charge at fixed volume and spin, first in r²SCAN (500 eV) from distorted starts and from the neighbouring charges' structures, and then in HSE06 (450 eV) from the best of those, at Γ. Spin–orbit coupling and zero-point motion are left out. Charged cells have Kumagai and Oba's correction, and vertical levels that of Gake et al., both in our own code, with the film's dielectric constants from perturbation theory in r²SCAN, at Γ in one to three of its cells.", "known_error": "In our tests, mostly on vacancies, H and main-group guests in oxides and nitrides, a site's thermodynamic level in HSE06 moved by 0.05 eV in VASP at the same structures (root mean square), by 0.2 in a cell four times as large, and by 0.2 with 60% more starts, which moved a mean of six sites by 0.1. Most hardly moved, and a few by 1 eV or more. Those starts moved HSE06's vertical levels by 0.4 eV, and formation energies in both HSE06 and r²SCAN by 0.2, apart from two sites in Si₃N₄. Where we compared them, HSE06's gaps of such cells lay from about 1.5 eV under measured ones (SiO₂ and AlN) to about 1 over (Nb₂O₅), so whether a level near an edge is in a real film's gap isn't settled.", "check_against_measurements": "In HSE06, eleven vertical levels in amorphous oxides were 0.9 eV from measured absorption, photoemission and detrapping energies (root mean square), which misses our bar of 0.6, though an absorption also has the attraction that these leave out. The error in a change was 1.2 eV, against 2.1 for predicting none. HSE06's thermodynamic levels in two silicate glasses failed against redox potentials in melts: under 80% of pairs were in order, and changes were worse than predicting none. A melt compensates each charge and these cells don't, and the errors follow the defect's charge, by about 1 eV for each unit.", "definitions": "A level is the Fermi level at which two relaxed charges are equal in energy, whatever barrier lies between them. A vertical level keeps the atoms of its first charge, and has no attraction between electron and hole. Each method's edges are its own highest filled and lowest empty levels of the same cell with nothing added. They can be tail states, and they and the film's own traps can lie on the miscoordinated atoms that a fast quench leaves. U is the level at which a charge gains an electron less that at which it loses one. It is given only at sites where every carrier is on or beside the defect, and the spin on the Li changes in both steps with no bond between anions made or broken, so its mean needn't be the difference of the mean levels. A carrier counts as spread if under about half of it lies in a sphere of 15 atoms' volume. So small a cell can't hold a shallow, hydrogen-like state. A state with no unpaired electron is spin-restricted. Each method has its own state of each charge, which is the lowest that it found, except that one with a spread carrier has to be 0.7 eV lower to count, and one with a carrier trapped elsewhere 0.5 eV. Charges that weren't tried can be lower, as the film itself can trap further carriers. A bond is any contact within 0.45 Å of the covalent radii's sum that no third atom bridges at over 80°. Formation energies have the Fermi level at the method's own valence edge, and exchange atoms with bcc Li. They leave out what the glass itself gained, where undoing the defect shows a gain. If the Li held all the change, its formal valence would be the charge. An atom's spin or share is that in its Voronoi cell.", "charges_tried": ["+1", "0"], "site": "1 of 6", "place_angstrom": [4.07, 3.46, 1.19], "the_host_cells_atoms_by_number_of_bonds_in_r2scan": {"La": {"5": 2, "6": 22, "7": 17, "8": 1}, "O": {"3": 2, "4": 44, "5": 15, "6": 2}}, "structure_before_relaxing_made_from_the_r2scan_host": {"lattice_angstrom": [[12.027, 0.23, 0.23], [0.225, 12.414, -0.317], [0.245, -0.328, 12.133]], "positions_angstrom": {"La1": [8.21, 11.82, 6.51], "La2": [6.06, 0.1, 10.28], "La3": [2.31, 11.12, 9.7], "La4": [4.23, 10.18, 3.52], "La5": [5.82, 3.58, 11.82], "La6": [10.24, 11.91, 10.28], "La7": [8.06, 4.83, 2.61], "La8": [2.68, 5.59, 10.48], "La9": [1.64, 2.22, 10.28], "La10": [10.46, 7.85, 5.32], "La11": [8.44, 8.94, 8.68], "La12": [3.69, 0.41, 1.14], "La13": [8.68, 6.9, 11.78], "La14": [6.08, 7.59, 5.55], "La15": [1.89, 1.33, 4.78], "La16": [4.69, 2.47, 7.89], "La17": [1.86, 6.72, 3.96], "La18": [10.92, 2.04, 8.06], "La19": [7.89, 3.05, 5.91], "La20": [10.48, 9.98, 0.78], "La21": [12.02, 8.44, 9.94], "La22": [5.65, 0.74, 4.33], "La23": [10.21, 0.74, 4.25], "La24": [6.44, 10.21, 0.36], "La25": [6.69, 5.4, 8.74], "La26": [4.8, 11.11, 6.89], "La27": [12.77, 10.44, 3.64], "La28": [10.15, 3.08, 11.61], "La29": [5.02, 7.0, 1.94], "La30": [11.16, 4.2, 4.68], "La31": [8.05, 9.98, 3.64], "La32": [2.45, 8.18, 7.1], "La33": [12.13, 0.87, 1.32], "La34": [2.09, 3.74, 1.67], "La35": [11.43, 6.48, 1.63], "La36": [10.75, 5.68, 8.29], "La37": [7.64, 1.15, 1.41], "La38": [1.79, 4.49, 6.97], "La39": [4.96, 8.41, 9.93], "La40": [-0.36, 10.62, 6.63], "La41": [4.68, 4.27, 4.52], "La42": [2.13, 8.89, 0.52], "O43": [6.67, 15.31, 3.55], "O44": [10.18, 0.83, 12.66], "O45": [6.18, 3.08, 9.66], "O46": [8.02, 11.68, 11.45], "O47": [12.71, 5.19, 3.24], "O48": [3.74, 9.72, 8.36], "O49": [10.08, 10.51, 5.04], "O50": [8.19, 8.41, 5.53], "O51": [3.61, -0.27, 5.23], "O52": [4.93, 5.98, 10.16], "O53": [11.24, 11.61, 2.31], "O54": [4.13, 9.05, 5.65], "O55": [0.99, 9.72, 8.24], "O56": [7.79, 3.27, 0.75], "O57": [0.81, 8.76, 5.38], "O58": [8.37, 9.17, 1.33], "O59": [9.26, 3.05, 3.93], "O60": [9.66, 4.15, 6.99], "O61": [2.84, 3.67, 8.86], "O62": [6.36, 1.2, 6.61], "O63": [0.34, 0.31, 9.21], "O64": [3.15, 6.08, 5.79], "O65": [12.26, -0.14, 5.5], "O66": [0.18, 1.83, 3.12], "O67": [6.65, 5.93, 0.74], "O68": [6.82, 10.91, 8.23], "O69": [5.76, 1.3, 12.34], "O70": [12.46, 2.97, 6.36], "O71": [11.65, 3.73, 9.54], "O72": [9.92, 6.11, 3.69], "O73": [10.47, 8.05, 7.76], "O74": [12.19, 3.25, 0.33], "O75": [6.25, 5.93, 3.83], "O76": [5.4, -0.7, 2.39], "O77": [9.75, 11.13, 8.1], "O78": [3.37, 2.08, 2.91], "O79": [2.57, 8.07, 10.4], "O80": [2.37, 11.26, 1.96], "O81": [3.37, 2.91, 5.96], "O82": [1.17, 6.3, 8.57], "O83": [11.95, 6.03, 6.03], "O84": [6.0, 8.74, 3.21], "O85": [3.52, 5.35, 2.78], "O86": [7.18, 8.46, 10.69], "O87": [1.92, 6.2, 12.65], "O88": [3.96, 0.41, 8.9], "O89": [8.23, 12.45, 3.33], "O90": [9.57, 5.42, 0.74], "O91": [2.79, 8.46, 2.81], "O92": [9.47, 1.61, 9.86], "O93": [2.41, 12.83, 11.41], "O94": [6.44, 10.93, 5.06], "O95": [6.06, 4.38, 6.74], "O96": [6.32, 7.57, 7.95], "O97": [8.83, 6.16, 9.56], "O98": [11.71, 8.67, 2.54], "O99": [3.4, 3.55, 11.76], "O100": [4.47, 8.76, 0.38], "O101": [9.95, 9.49, 10.46], "O102": [0.57, 10.22, 11.31], "O103": [11.13, 7.52, 11.95], "O104": [4.73, -1.43, 11.38], "O105": [9.4, 1.2, 6.42], "Li106": [4.07, 3.46, 1.19]}}, "gap_in_hse06_ev": 4.92, "gap_in_r2scan_ev": 3.86, "levels": [{"charges": "+1/0", "above_valence_edge_in_hse06_ev": 4.31, "below_conduction_edge_in_hse06_ev": 0.61, "above_valence_edge_in_r2scan_ev": 3.49}], "vertical_levels": [{"from_charge": "0", "to_charge": "+1", "above_valence_edge_in_hse06_ev": 3.15, "below_conduction_edge_in_hse06_ev": 1.77}], "states_in_hse06": [{"charge": "+1", "unpaired_electrons": 0, "lowest_of_the_charges_tried_at_fermi_levels": "below 4.31 eV", "formation_energy_in_r2scan_ev": -3.09, "correction_included_in_hse06_ev": 0.09, "bonds_of_the_added_Li": "O at 1.85, O at 1.86, O at 1.94 Å", "unpaired_electrons_tried_in_either_method": [0], "starts": {"HSE06": 2, "r²SCAN": 8}, "largest_force_ev_per_angstrom": 0.016, "relaxed_positions_of_atoms_that_moved_over_0.15_angstrom": {"La6": [10.2, 12.05, 10.21], "La10": [10.45, 7.82, 5.48], "La11": [8.46, 9.1, 8.72], "La12": [3.57, 0.24, 1.14], "La28": [10.08, 3.21, 11.5], "La33": [12.04, 1.06, 1.31], "La34": [2.07, 3.88, 1.59], "La39": [5.03, 8.27, 9.98], "La41": [4.68, 4.38, 4.68], "O43": [6.43, 15.27, 3.27], "O45": [6.12, 2.88, 9.67], "O49": [10.22, 10.49, 4.95], "O50": [8.24, 8.55, 5.62], "O52": [5.05, 5.84, 10.15], "O68": [6.86, 11.07, 8.29], "O69": [5.67, 1.43, 12.65], "O73": [10.33, 7.9, 7.94], "O75": [6.31, 5.94, 3.97], "O78": [3.29, 2.06, 2.75], "O79": [2.69, 7.9, 10.39], "O80": [2.4, 11.18, 2.09], "O96": [6.48, 7.49, 8.01], "O97": [8.85, 5.52, 9.9], "O98": [11.92, 8.77, 2.23], "O101": [10.05, 9.66, 10.43], "O102": [0.78, 9.96, 11.3], "O103": [10.99, 7.47, 11.86], "Li106": [4.97, 2.59, 2.21]}}, {"charge": "0", "unpaired_electrons": 1, "carriers": "on or beside the defect", "lowest_of_the_charges_tried_at_fermi_levels": "above 4.31 eV", "formation_energy_in_r2scan_ev": 0.4, "bonds_of_the_added_Li": "O at 1.90, O at 1.93, O at 1.97 Å", "atoms_with_most_spin": [{"atom": "Li106", "spin": 0.29}, {"atom": "La5", "spin": 0.2, "from_the_added_atom_angstrom": 3.0, "bonds": "O at 2.30, O at 2.48, O at 2.49, O at 2.53, O at 2.56, O at 2.76 Å"}], "unpaired_electrons_tried_in_either_method": [1], "starts": {"HSE06": 1, "r²SCAN": 20}, "largest_force_ev_per_angstrom": 0.023, "relaxed_positions_of_atoms_that_moved_over_0.15_angstrom": {"La2": [5.98, 0.22, 10.36], "La5": [5.89, 3.7, 11.73], "La8": [2.72, 5.46, 10.35], "La11": [8.46, 9.1, 8.73], "La25": [6.81, 5.26, 8.68], "La28": [10.11, 3.2, 11.49], "La33": [12.06, 1.12, 1.36], "La34": [2.27, 4.03, 1.57], "La39": [5.04, 8.21, 9.97], "La42": [2.14, 8.65, 0.46], "O43": [6.5, 15.23, 3.38], "O44": [10.18, 0.95, 12.56], "O45": [6.06, 2.7, 9.67], "O48": [3.84, 9.62, 8.46], "O52": [5.06, 5.78, 10.11], "O60": [9.5, 4.19, 6.97], "O68": [6.87, 11.05, 8.3], "O69": [5.72, 1.4, 12.63], "O73": [10.33, 7.91, 7.91], "O76": [5.31, -0.81, 2.44], "O79": [2.7, 7.83, 10.33], "O80": [2.37, 11.58, 2.36], "O85": [3.45, 5.59, 3.0], "O87": [1.96, 6.01, 12.58], "O91": [2.69, 8.58, 2.83], "O96": [6.49, 7.45, 8.0], "O97": [8.85, 5.55, 9.86], "O98": [11.86, 8.72, 2.28], "O99": [3.37, 3.51, 11.6], "O101": [10.06, 9.62, 10.44], "O102": [0.84, 9.87, 11.34], "Li106": [5.09, 2.69, 2.18]}}]}